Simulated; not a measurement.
{"formula": "TlIn2PuCl6", "space_group": "P2_1/c", "property": "relaxed structure and formation energy", "method": {"name": "r²SCAN+U (U = 1 eV on Pu)", "program": "dft", "known_error": "On 18 oxides and halides of Np and Pu in our tests, each left out of the fit of its elements' energies, it missed measured formation enthalpies by 0.04 eV per atom on average, but, partly against estimated enthalpies, it put some halides 0.05 to 0.27 too low."}, "notes": ["A learned potential took the relaxation's first steps, and DFT finished it. No distortion of lower symmetry was looked for, except any that an order of spins or orbitals brings, so the crystal may be unstable against one.", "The values with spin–orbit coupling rest on a further run, with no atom moved and the spins started along c. All the others leave it out.", "The hull is built from a list of measured and predicted phases of these elements, in the same method. Most of those were relaxed by a learned potential and then loosely by DFT, which in a few left the potential's cell as it was.", "The energies of the metals with a U, and of O₂, F₂ and Cl₂, each have a shift that is fitted to measured formation enthalpies.", "The density takes Pu's mass number as 244.", "A label such as Cl1 counts that element's sites, in the structure's order.", "The formation energy is relative to hcp Tl, tetragonal In, Pu's fitted energy and Cl₂'s fitted energy.", "Our list of phases has no other structure of this formula, so none was compared.", "The moments on plutonium are the spins alone, without the orbital moment, which opposes the spin and is usually as large or larger. The real moments on plutonium, and their order, may be quite different, or they may vanish. With five 5f electrons plutonium's real moment is about 1 μB at most, and with six it is zero, so a larger spin here doesn't mean a larger real moment.", "Plutonium has no stable isotope, so this crystal is radioactive.", "The formation energy isn't corrected for spin–orbit coupling.", "In our tests on NpO₂ and PuO₂, the gap in r²SCAN+U was 0.9 to 1.4 eV too narrow (against the measured gaps in McCleskey et al., J. Appl. Phys. 113, 013515, 2013).", "With spin–orbit coupling a gap in r²SCAN+U is usually too narrow, so it needn't be nearer the real one than the gap without.", "r²SCAN+U can choose the wrong magnetic order, or give one to a crystal that really has none."], "caution": "Some of these results are doubtful; see the notes after them.", "values": {"formation_energy_eV_per_atom": -1.593, "energy_above_hull_meV_per_atom": 38, "band_gap_eV": 1.91, "gap_is_direct": false, "least_direct_gap_eV": 1.93, "density_g_per_cm3": 4.53, "volume_Å3_per_atom": 32.65, "magnetic_order": "ferromagnetic", "kind_of_order_is_decided_in_this_method": false, "net_moment_μB_per_formula_unit": 5.0, "band_gap_with_spin_orbit_eV": 1.79, "dimensions_of_bonding": 3, "is_polar": false, "nearest_neighbours_Å": {"Pu–Cl": 2.73, "In–Cl": 3.03, "Tl–Cl": 3.19}, "neighbours": {"Tl": "6 Cl (2 at 3.19, 2 at 3.22 and 2 at 3.24 Å) [TlCl₆ octahedron, angles 75 to 105°]", "In": "6 Cl at 3.03 to 3.31 Å [1 more Cl at 3.86 Å]", "Pu": "6 Cl (2 at 2.73 and 4 at 2.74 Å) [PuCl₆ octahedron, angles 87 to 93°]", "Cl1": "1 Pu at 2.74 Å, 2 In at 3.11 and 3.16 Å and 1 Tl at 3.22 Å", "Cl2": "1 Pu at 2.74 Å, 1 Tl at 3.24 Å and 2 In at 3.27 and 3.31 Å", "Cl3": "1 Pu at 2.73 Å, 2 In at 3.03 and 3.30 Å and 1 Tl at 3.19 Å"}, "lowest_mixture_of_other_formulas": [{"formula": "In2PuCl5", "space_group": "Pnma", "share_of_atoms": 0.4, "formation_energy_eV_per_atom": -1.728, "structure_is_from": "Alexandria"}, {"formula": "Tl2PuCl5", "space_group": "Pnma", "share_of_atoms": 0.4, "formation_energy_eV_per_atom": -1.865, "structure_is_from": "Alexandria"}, {"formula": "InCl", "space_group": "P2_13", "share_of_atoms": 0.2, "formation_energy_eV_per_atom": -0.968, "structure_is_from": "the Materials Project"}], "energy_above_that_mixture_meV_per_atom": 38}, "structure": {"cell": {"a": 7.306, "b": 8.47, "c": 12.264, "beta": 120.65}, "sites": [["Tl", "2a", 0, 0, 0], ["In", "4e", 0.1997, 0.0735, 0.7321], ["Pu", "2d", 0.5, 0, 0.5], ["Cl", "4e", 0.1439, 0.1533, 0.4653], ["Cl", "4e", 0.2518, 0.7347, 0.4122], ["Cl", "4e", 0.4203, 0.0769, 0.2637]], "relaxed_in": "r²SCAN+U (U = 1 eV on Pu)", "before_relaxation": {"source": "a calculated one from the Alexandria database", "space_group": "P2_1/c", "cell": {"a": 7.517, "b": 8.377, "c": 12.857, "beta": 122.37}, "sites": [["Tl", "2a", 0, 0, 0], ["In", "4e", 0.2043, 0.066, 0.7251], ["Pu", "2d", 0.5, 0, 0.5], ["Cl", "4e", 0.1547, 0.1584, 0.467], ["Cl", "4e", 0.2467, 0.7373, 0.4135], ["Cl", "4e", 0.4106, 0.0756, 0.2704]]}}, "notes_on_the_results": {"notes": ["Through its 6 Cl, Tl shares faces with 2 In, and corners with 6 In and 6 Pu. Through its 6 Cl, In shares a face with 1 Tl, edges with 1 In and 2 Pu, and corners with 3 Tl, 4 In (In–Cl–In 107 to 140°) and 2 Pu. Through its 6 Cl, Pu shares edges with 4 In, and corners with 6 Tl and 4 In.", "The magnetic order is undecided, since the lowest states are too close to rank with confidence. The spins lie 7.3 Å or more apart and hardly couple, so they would be paramagnetic at all but the lowest temperatures.", "The gap depends on the order: in r²SCAN+U and on the same k-points, another state, with opposed spins and no net moment, has a gap that is 0.05 eV wider.", "Occupations of the f shells' natural orbitals, out of 1 for each spin, with U = 1 eV on Pu: Pu, majority 1.00, 0.99 × 4, 0.07 × 2 and minority 0.04 × 2, 0.03, 0.02, 0.01 × 2, 0.00. These 5f orbitals are found without spin–orbit coupling, which would mix them, so the real states are combinations of them.", "The electrons with a U may settle in several states, and this is the lowest that a search found in this cell.", "The band gap is indirect, from Γ to the zone-boundary point k = (0.5, 0.5, 0). Both edges of the gap belong to the majority spin. The least direct gap within one spin lies at Γ. Here k is in the reciprocal axes of the conventional cell."]}, "run_times": {"relaxation_and_ground_state": ["The learned potential PET-OMat, first guess at the structure, which DFT may not use (20 atoms): 10 s on 4 vCPUs (AMD EPYC).", "r²SCAN+U single point, 7 runs (spin-polarised): from 36 s (20 atoms, 12 k-points, light settings) to 1.8 min (40 atoms, 8 k-points, light settings) on 16 vCPUs (Intel Xeon), summing to 7.3 min.", "r²SCAN+U single point, 6 runs (20 atoms, spin-polarised, light settings): from 65 s (12 k-points) to 2.3 min (18 k-points) on 4 vCPUs (Intel Xeon), summing to 11 min.", "r²SCAN+U search for the lowest filling of the orbitals, 2 runs (20 atoms, 4 k-points, spin-polarised, light settings): 82 to 93 s each on 4 vCPUs (Intel Xeon).", "r²SCAN+U relaxation, 4 runs (spin-polarised): from 4.8 min (20 atoms, 72 k-points, 2 steps) to 15 min (20 atoms, 18 k-points, 15 steps) on 16 vCPUs (Intel Xeon), summing to 40 min.", "r²SCAN+U single point with band energies, 3 runs (20 atoms, spin-polarised): from 54 s (12 k-points, bands at 17 k-points) to 3.1 min (72 k-points, bands at 70 k-points) on 16 vCPUs, summing to 5.2 min.", "r²SCAN+U+SOC single point with band energies (20 atoms, 12 k-points, bands at 17 k-points): 11 min on 16 vCPUs (Intel Xeon).", "r²SCAN+U+SOC single point with band energies (20 atoms, 12 k-points, with a search for the band edges over many further k-points): 25 min on 32 vCPUs (Intel Xeon).", "Together these used 31 vCPU-hours."]}}